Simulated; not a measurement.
{"subject": "A step of wet etching: the Si–H bond of SiH(GeH₃)₂–H, attacked in water by F⁻ with NH₄⁺, with 3 further water molecules", "context": "The cluster is a free molecule that stands for one site of SiGe, with no lattice to hold it. The etchant is met in ammonium fluoride. Clusters and etchants are crossed systematically, so this needn't be a workable etch, and one step's rate isn't a film's etch rate.", "cluster_smiles": "[GeH3][SiH:1]([GeH3])[H:2]", "etchant_smiles": "[F-:3].[NH4+]", "numbered_atoms": "1 is the centre, 2 leaves it, and 3 or an atom like it attacks. Protons on N, O, S and halogens are free to move, so the names are of the starting forms.", "total_charge": 0, "method": {"search": "A learned potential (OrbMol-v2), with a correction for the solvent that we fitted to DFT, searched at random for the complexes, intermediates and saddles, with protons passing directly or by way of the other molecules. It kept only paths on which the named etchant breaks the named bond, though a water may bind the centre too, and which leave the cluster's other bonds whole. So an attack by another of the molecules, on another bond or on a capping group may be faster. Most of that search ran on a quicker network that we taught to copy the potential, which then refined the lowest. All structures are closed shells, so no path by way of radicals, or of the solid's own electrons and holes, was searched.", "structures_and_vibrations": "B3LYP-D4 in PySCF, in a C-PCM continuum of water with SMD's radii (but at least 2 Å for metals), then converged the lowest candidates, followed each saddle downhill to both its ends by relaxations in short steps, and gave the vibrations, by differences of its forces. Its basis is def2-SVP on H to F, and def2-TZVP on heavier atoms without the main groups' f functions, with diffuse functions on N, chalcogens and halogens. Every structure, vibration and energy here is from DFT or beyond. ", "energies": "Final energies are single points by PySCF, in the def2-TZVPD basis with density fitting, in SMD's continuum of water at 25 °C, with SMD18's radii for Br and I and at least 2 Å for each metal. Elements past Kr have def2's scalar-relativistic core potentials, and there is no other relativity, no spin–orbit coupling and no counterpoise correction. The second continuum is C-PCM, with 1.2 times the van der Waals radii (1.32 Å for H, and at least 2.4 Å for metals) and no surface tensions. The values in a vacuum are on the same structures. There most ions with two or more negative charges don't bind their last electrons, which only the basis holds in. CCSD(T) is a composite estimate of its basis limit in a vacuum, with ωB97M-V's solvation energy added: Hartree–Fock in quadruple zeta, MP2's correlation extrapolated from triple and quadruple zeta (both by PySCF), and Psi4's DLPNO-CCSD(T) less its local MP2 in triple zeta, with its normal cut-offs, but for a tight one on pairs and looser ones on triples. The bases are jun-cc-pV(n+d)Z for H, B to F and Al to Cl, cc-pwCVnZ for the d block, and aug-cc-pwCVnZ less its highest diffuse shell for the heavier p block, with core potentials from Cu on. The d block's outer cores and the heavier p block's d shells are correlated, and other cores are frozen. On 14 small reactions of ours, the local approximation was 0.014 eV (0.6% of their mean size) from canonical CCSD(T) on average, and at most 0.04 eV (3%), and bound every complex a little too weakly.", "charges_and_bond_orders": "Charges, Wiberg's bond orders (both in intrinsic atomic orbitals) and frontier levels are ωB97M-V's in SMD. Atoms are numbered by their lines in that point's own structure, and angles are in degrees.", "free_energies": "A free energy adds to each method's energy the zero-point and thermal terms of a rigid rotor and harmonic oscillator, with Grimme's free-rotor entropy for soft modes, at 1 mol/L. Each state is the lowest arrangement that was found for it, with no symmetry number or entropy of conformers, so values are for one bond. Changes of conformer and of hydrogen bonds, the moves of protons away from an intermediate's centre or within the reactants' and products' complexes, and a metal's uptake of water are all taken to be fast.", "barriers_and_rates": "The barrier is the largest rise in free energy along the path, from the separate reactants, their complex, or any intermediate that is reached before that rise's top. B3LYP-D4, with estimated thermal terms, judges which minima off the path are so reached. But where such a minimum seemed deep enough to raise the barrier, and its way in lay within about 30 kJ/mol of that top, ωB97M-V at 25 °C settles it for all methods. Every method's barrier is along the path that is lowest by ωB97M-V, which needn't be its own lowest. Rates are Eyring's, with no tunnelling or recrossing. The continuum is that of pure water at 25 °C at every temperature, which is a rough stand-in for a hot or concentrated bath, and its own entropy is counted in the energy. Bringing molecules together costs a gas's entropy here, so a barrier from the separate reactants probably grows too fast with temperature, by roughly 15 kJ/mol in 100 K, and these rates give no reliable activation energy."}, "known_errors": "These calculations missed their check against measurements, in every method. On 31 measured rates of molecules in water, ωB97M-V's barriers are 13 kJ/mol (17%) off on average, which is over a hundredfold in rate. It orders 49 of 53 clearly different pairs of molecules' rates rightly, but its differences are about as far off as the measured ones are large. Against 19 etch rates of Si, Ge and their compounds, each taken as one site's barrier, it's 27 kJ/mol (30%) off, and orders only 16 of 21 clear pairs rightly, so it doesn't predict selectivities. Its 22 activation energies are 30 kJ/mol (51%) too low on average. No molecule tested an oxidation, fluoride's attack on Si, or any bond of Si or Ge but Si–O, and nothing tested HfO₂, ZrO₂, a low-k film or any III–V compound but AlN. For Si–Si and Si–H bonds, ωB97M-V's barriers are 4 kJ/mol (5%) off on average against five etch rates of silicon, in baths with no oxidant. In our own tests, three new searches in place of the one, with an earlier and less thorough way of following them up, moved 102 barriers by 4 kJ/mol (6%) on average, 13 of them by over 10, and by at most 26. Converging and vibrating the structures again in a triple-zeta basis on every atom moved 21 smaller cases' barriers by 1.2 kJ/mol (1.4%) on average, and by at most 4. The forces leave out the grid's response. Adding it, on a finer grid, moved 34 structures' free energies by 0.3 kJ/mol on average (0.4% of a typical barrier), and by at most 3.", "separate_reactants": {"about": "The zero of every level is the cluster alone at 1 mol/L, and the etchant together with its waters at 1 mol/L, each in the continuum. That leaves out the coming together of F⁻ and NH₄⁺ from a dilute bath, whose free energy is −6 kJ/mol by ωB97M-V at 1 mol/L, from three waters round each. The etchant's waters are arranged as in a further search, for forms with fewer hydrogen bonds, whose softer vibrations lower the free energy. ", "cluster": {"centre": "Si2", "centre's_charge": 0.28, "centre's_neighbours": [{"atoms": "Si2–H7", "group": "H, which leaves", "length_ang": 1.488, "bond_order": 0.96, "charge": -0.12}, {"atoms": "Si2–Ge1", "group": "GeH₃", "length_ang": 2.391, "bond_order": 1.0, "charge": 0.23, "angle_from_the_leaving_atom": 110}, {"atoms": "Si2–Ge3", "group": "GeH₃", "length_ang": 2.39, "bond_order": 1.0, "charge": 0.23, "angle_from_the_leaving_atom": 110}, {"atoms": "Si2–H8", "group": "H", "length_ang": 1.488, "bond_order": 0.96, "charge": -0.12, "angle_from_the_leaving_atom": 108}], "highest_filled_eV": -9.557, "lowest_empty_eV": 1.316}, "etchant_with_its_waters": {"molecules": "F⁻ + NH₄⁺ + 3 H₂O", "highest_filled_eV": -11.274, "imaginary_modes_counted_as_real_per_cm": ["50i", "33i", "23i", "15i"]}}, "mechanism": "associative: the centre takes a new group, and the bond breaks afterwards", "lowest_path_found": [{"point": "the reactants' complex", "molecules": "Ge₂SiH₈ + F⁻ + NH₄⁺ + 3 H₂O", "free_energy_at_25_C_kJ_per_mol": {"ωB97M-V": 39.4, "PBE0-D3(BJ)": 33.8, "r²SCAN-D4": 38.4, "LC-ωPBE-D3(BJ)": 38.4, "ωB97M-V in C-PCM": 49.9}, "energy_without_thermal_terms_by_ωB97M-V_kJ_per_mol": -29.0, "centre": "Si2", "centre's_charge": 0.28, "centre's_neighbours": [{"atoms": "Si2–H4", "group": "H, which leaves", "length_ang": 1.488, "bond_order": 0.96, "charge": -0.11}, {"atoms": "Si2–Ge1", "group": "GeH₃", "length_ang": 2.389, "bond_order": 1.0, "charge": 0.23, "angle_from_the_leaving_atom": 110}, {"atoms": "Si2–Ge3", "group": "GeH₃", "length_ang": 2.392, "bond_order": 1.0, "charge": 0.23, "angle_from_the_leaving_atom": 110}, {"atoms": "Si2–H13", "group": "H", "length_ang": 1.486, "bond_order": 0.96, "charge": -0.12, "angle_from_the_leaving_atom": 108}]}, {"point": "saddle 1", "what": "Between the two ends of its descents, Si2–F5 forms.", "unstable_mode_per_cm": "111i", "that_mode_mostly_changes": ["Si2–F5"], "free_energy_at_25_C_kJ_per_mol": {"ωB97M-V": 77.7, "PBE0-D3(BJ)": 78.7, "r²SCAN-D4": 80.4, "LC-ωPBE-D3(BJ)": 83.3, "ωB97M-V in C-PCM": 72.6}, "energy_without_thermal_terms_by_ωB97M-V_kJ_per_mol": 10.3, "centre": "Si2", "centre's_charge": 0.44, "centre's_neighbours": [{"atoms": "Si2–H4", "group": "H, which leaves", "length_ang": 1.485, "bond_order": 0.93, "charge": -0.15}, {"atoms": "Si2–Ge1", "group": "GeH₃", "length_ang": 2.441, "bond_order": 0.9, "charge": 0.11, "angle_from_the_leaving_atom": 99}, {"atoms": "Si2–Ge3", "group": "GeH₃", "length_ang": 2.384, "bond_order": 0.98, "charge": 0.22, "angle_from_the_leaving_atom": 117}, {"atoms": "Si2–F5", "group": "F", "length_ang": 2.259, "bond_order": 0.14, "charge": -0.73, "hydrogen_bonds_accepted": 1, "angle_from_the_leaving_atom": 80}, {"atoms": "Si2–H13", "group": "H", "length_ang": 1.482, "bond_order": 0.94, "charge": -0.13, "angle_from_the_leaving_atom": 116}]}, {"point": "intermediate 1", "what": "an adduct", "molecules": "Ge₂SiH₈F⁻ + NH₄⁺ + 3 H₂O", "free_energy_at_25_C_kJ_per_mol": {"ωB97M-V": 60.5, "PBE0-D3(BJ)": 62.9, "r²SCAN-D4": 63.3, "LC-ωPBE-D3(BJ)": 73.6, "ωB97M-V in C-PCM": 53.7}, "energy_without_thermal_terms_by_ωB97M-V_kJ_per_mol": -11.2, "centre": "Si2", "centre's_charge": 0.61, "centre's_neighbours": [{"atoms": "Si2–H4", "group": "H, which leaves", "length_ang": 1.488, "bond_order": 0.9, "charge": -0.17}, {"atoms": "Si2–Ge1", "group": "GeH₃", "length_ang": 2.397, "bond_order": 0.95, "charge": 0.16, "angle_from_the_leaving_atom": 122}, {"atoms": "Si2–Ge3", "group": "GeH₃", "length_ang": 2.547, "bond_order": 0.75, "charge": -0.01, "angle_from_the_leaving_atom": 88}, {"atoms": "Si2–F5", "group": "F", "length_ang": 1.842, "bond_order": 0.32, "charge": -0.68, "hydrogen_bonds_accepted": 1, "angle_from_the_leaving_atom": 88}, {"atoms": "Si2–H13", "group": "H", "length_ang": 1.488, "bond_order": 0.91, "charge": -0.16, "angle_from_the_leaving_atom": 119}]}, {"point": "saddle 2", "what": "Between the two ends of its descents, Si2–H4 breaks and H20 moves from N6 to H4.", "unstable_mode_per_cm": "566i", "that_mode_mostly_changes": ["N6–H20", "H4–H20", "Si2–H4"], "free_energy_at_25_C_kJ_per_mol": {"ωB97M-V": 110.6, "PBE0-D3(BJ)": 102.8, "r²SCAN-D4": 97.3, "LC-ωPBE-D3(BJ)": 116.6, "ωB97M-V in C-PCM": 104.7}, "energy_without_thermal_terms_by_ωB97M-V_kJ_per_mol": 51.9, "centre": "Si2", "centre's_charge": 0.68, "centre's_neighbours": [{"atoms": "Si2–H4", "group": "H₂, which leaves", "length_ang": 1.935, "bond_order": 0.25, "charge": -0.23}, {"atoms": "Si2–Ge1", "group": "GeH₃", "length_ang": 2.389, "bond_order": 0.96, "charge": 0.22, "angle_from_the_leaving_atom": 79}, {"atoms": "Si2–Ge3", "group": "GeH₃", "length_ang": 2.389, "bond_order": 0.97, "charge": 0.2, "angle_from_the_leaving_atom": 82}, {"atoms": "Si2–F5", "group": "F", "length_ang": 1.723, "bond_order": 0.46, "charge": -0.62, "hydrogen_bonds_accepted": 1, "angle_from_the_leaving_atom": 179}, {"atoms": "Si2–H13", "group": "H", "length_ang": 1.48, "bond_order": 0.92, "charge": -0.15, "angle_from_the_leaving_atom": 83}], "other_changing_bonds": [{"atoms": "H4–H20", "length_ang": 0.952, "bond_order": 0.52}, {"atoms": "N6–H20", "length_ang": 1.439, "bond_order": 0.33}], "other_imaginary_modes_counted_as_real_per_cm": ["5i"]}, {"point": "the products' complex", "molecules": "Ge₂SiH₈OF⁻ + NH₄⁺ + H₂ + 2 H₂O", "free_energy_at_25_C_kJ_per_mol": {"ωB97M-V": 3.4, "PBE0-D3(BJ)": 14.4, "r²SCAN-D4": 5.5, "LC-ωPBE-D3(BJ)": 12.2, "ωB97M-V in C-PCM": -7.7}, "energy_without_thermal_terms_by_ωB97M-V_kJ_per_mol": -53.0, "centre": "Si2", "centre's_charge": 0.87, "centre's_neighbours": [{"atoms": "Si2–H4", "group": "H₂, which leaves", "length_ang": 3.835, "bond_order": 0, "charge": -0.0}, {"atoms": "Si2–Ge1", "group": "GeH₃", "length_ang": 2.406, "bond_order": 0.93, "charge": 0.15}, {"atoms": "Si2–Ge3", "group": "GeH₃", "length_ang": 2.404, "bond_order": 0.93, "charge": 0.15}, {"atoms": "Si2–F5", "group": "F", "length_ang": 1.798, "bond_order": 0.4, "charge": -0.69, "hydrogen_bonds_accepted": 0}, {"atoms": "Si2–O9", "group": "OH", "length_ang": 1.857, "bond_order": 0.47, "charge": -0.87, "hydrogen_bonds_accepted": 2}, {"atoms": "Si2–H13", "group": "H", "length_ang": 1.491, "bond_order": 0.9, "charge": -0.18}], "imaginary_modes_counted_as_real_per_cm": ["33i"]}], "barrier": {"at_25_C_kJ_per_mol": {"ωB97M-V": 110.6, "PBE0-D3(BJ)": 102.8, "r²SCAN-D4": 97.3, "LC-ωPBE-D3(BJ)": 116.6, "ωB97M-V in C-PCM": 104.7}, "range_over_the_methods_kJ_per_mol": 19.3, "that_range_as_percent_of_ωB97M-V's_barrier": 17, "by_ωB97M-V_it_runs": "from the separate reactants to saddle 2", "its_parts_by_ωB97M-V_kJ_per_mol": {"energy_in_a_vacuum": -60.6, "the_continuum": 112.5, "zero_point_energy": 0.4, "thermal_enthalpy": -2.4, "minus_T_times_entropy": 60.8}, "the_same_rise_by_the_structures'_B3LYP-D4_kJ_per_mol": 122.4}, "rates": [{"celsius": 25, "barrier_by_ωB97M-V_kJ_per_mol": 110.6, "log10_of_the_rate_per_second_with_1_mol_per_L_of_etchant_with_its_parts_together": {"ωB97M-V": -6.6, "PBE0-D3(BJ)": -5.2, "r²SCAN-D4": -4.3, "LC-ωPBE-D3(BJ)": -7.6, "ωB97M-V in C-PCM": -5.6}}, {"celsius": 80, "barrier_by_ωB97M-V_kJ_per_mol": 121.2, "log10_of_the_rate_per_second_with_1_mol_per_L_of_etchant_with_its_parts_together": {"ωB97M-V": -5.1, "PBE0-D3(BJ)": -3.9, "r²SCAN-D4": -3.1, "LC-ωPBE-D3(BJ)": -5.9, "ωB97M-V in C-PCM": -4.2}}], "net_reaction": {"about": "That bond's reaction with the neutral reagent, between separate molecules in the continuum with no explicit water, each at 1 mol/L but for water, which is pure. Against eight measured equilibria, ωB97M-V's net reactions are 28 kJ/mol (109%) too favourable for the four in which HF replaces a borate's OH, and 6 (47%) off on average for the rest. Against the NBS tables (Wagman et al., J. Phys. Chem. Ref. Data 11, Suppl. 2, 1982), ωB97M-V in SMD hydrates a lone HF 14 kJ/mol (43%) too weakly, and a water 4 kJ/mol (16%) too strongly, which by itself makes the side with HF too high.", "smiles": "F + [GeH3][SiH2][GeH3] >> F[SiH]([GeH3])[GeH3] + [H][H]", "free_energy_at_25_C_kJ_per_mol": {"ωB97M-V": -76.9, "PBE0-D3(BJ)": -67.0, "r²SCAN-D4": -81.6, "LC-ωPBE-D3(BJ)": -71.3, "CCSD(T)": -74.5, "ωB97M-V in C-PCM": -79.7}, "energy_without_thermal_terms_by_ωB97M-V_kJ_per_mol": -72.6}, "other_saddles_or_held_points": {"about": "These are the structures' own B3LYP-D4 energies, with no thermal terms, above the reactants' complex. None is on the paths above.", "list": [{"between": ["the reactants' complex", "an adduct"], "is_a_saddle": true, "energy_kJ_per_mol": 76.8, "changing_bonds_ang": ["Si–O 2.02", "F–H 1.14", "O–H 1.21"]}, {"between": ["the products' complex", "an intermediate with the bond broken and a new group on the centre"], "is_a_saddle": true, "energy_kJ_per_mol": 122.8, "changing_bonds_ang": ["H–H 1.04", "N–H 1.08", "O–H 1.22"]}, {"between": ["the reactants' complex", "an intermediate with the bond broken and a new group on the centre"], "is_a_saddle": true, "energy_kJ_per_mol": 143.9, "changing_bonds_ang": ["Si–H 2.65"]}]}, "starts_in_the_search": 30633, "series": ["Si–H, with H or GeH₃ on the centre, in which what changes is the number of GeH₃ groups on the centre", "MH–H with two M′H₃ groups, in which what changes is the elements M and M′", "SiH(GeH₃)₂–H with each etchant"], "structures_ang": {"the separate cluster": ["Ge -1.961 -0.333 0.190", "Si 0.163 0.576 0.803", "Ge 1.845 -0.081 -0.761", "H -2.370 0.162 -1.212", "H -1.897 -1.874 0.157", "H -3.062 0.081 1.189", "H 0.534 0.108 2.167", "H 0.075 2.062 0.844", "H 1.973 -1.617 -0.805", "H 3.225 0.506 -0.394", "H 1.476 0.410 -2.177"], "the reactants' complex": ["Ge 1.883 0.486 -2.100", "Si 0.323 1.817 -0.875", "Ge -1.889 1.410 -1.689", "H 0.655 3.259 -1.034", "F 1.161 -1.477 1.713", "N -0.682 -2.075 -0.030", "O -2.664 -0.615 1.420", "O 3.434 -0.224 1.505", "O -0.508 0.056 2.977", "H 3.326 0.667 -1.580", "H 1.518 -1.009 -1.989", "H 1.863 0.873 -3.594", "H 0.403 1.486 0.571", "H -2.123 2.179 -3.007", "H -2.094 -0.092 -1.972", "H -2.963 1.857 -0.673", "H -0.473 -1.722 -0.969", "H -1.521 -1.584 0.350", "H -0.864 -3.081 -0.085", "H 0.134 -1.877 0.631", "H -1.944 -0.285 2.016", "H -3.014 0.176 0.983", "H 2.562 -0.703 1.545", "H 3.538 0.026 0.575", "H 0.175 -0.514 2.519", "H -0.234 0.967 2.791"], "saddle 1": ["Ge -1.730 -2.527 -1.903", "Si -1.632 -0.145 -1.378", "Ge -1.891 -0.174 0.992", "H -0.276 0.144 -1.913", "F -1.496 2.063 -0.920", "N 0.994 2.555 -0.477", "O 2.009 -0.771 2.190", "O 1.780 1.954 2.191", "O 1.796 -1.556 -0.441", "H -1.595 -2.888 -3.412", "H -0.595 -3.344 -1.210", "H -3.038 -3.234 -1.444", "H -2.764 0.353 -2.194", "H -0.768 0.598 1.712", "H -1.904 -1.610 1.572", "H -3.233 0.482 1.397", "H 1.499 -0.830 -1.013", "H 1.256 2.337 0.512", "H 1.218 3.535 -0.674", "H 1.549 1.964 -1.104", "H 2.884 -1.073 2.477", "H 1.929 -1.071 1.251", "H 1.054 2.162 2.797", "H 1.866 0.967 2.227", "H -0.055 2.371 -0.649", "H 1.142 -2.260 -0.586"], "intermediate 1": ["Ge 2.128 -1.159 -0.637", "Si 0.264 -1.740 0.754", "Ge 1.431 -0.745 2.787", "H -0.860 -0.801 1.014", "F -0.670 -2.372 -0.702", "N -1.667 -0.134 -1.981", "O -2.647 1.271 0.349", "O -0.019 2.261 0.463", "O 0.429 1.763 -2.203", "H 2.633 0.277 -0.357", "H 1.891 -1.257 -2.167", "H 3.324 -2.093 -0.318", "H 0.226 -3.099 1.359", "H 2.912 -1.127 3.140", "H 1.527 0.826 2.727", "H 0.713 -0.954 4.170", "H -0.854 0.483 -2.209", "H -2.256 -0.267 -2.808", "H -1.325 -1.051 -1.626", "H -2.207 0.332 -1.226", "H -2.859 0.658 1.071", "H -3.363 1.927 0.356", "H -0.937 1.911 0.519", "H 0.490 1.744 1.108", "H 0.389 1.955 -1.233", "H 1.311 1.390 -2.350"], "saddle 2": ["Ge 3.504 -0.356 -0.835", "Si 1.307 0.180 -0.066", "Ge 0.326 -1.244 1.582", "H 0.956 -1.356 -1.189", "F 1.648 1.562 0.905", "N -1.279 -1.617 -2.001", "O -2.550 1.117 -1.521", "O -2.615 1.177 1.233", "O -0.525 2.694 2.191", "H 3.594 -0.233 -2.372", "H 3.854 -1.813 -0.464", "H 4.591 0.561 -0.226", "H 0.398 0.856 -1.019", "H -1.128 -1.617 1.215", "H 1.126 -2.561 1.685", "H 0.300 -0.593 2.985", "H -1.751 -2.368 -1.493", "H -1.284 -1.850 -2.996", "H -1.802 -0.740 -1.861", "H 0.066 -1.455 -1.515", "H -1.755 1.604 -1.784", "H -2.550 1.160 -0.533", "H -2.462 0.266 1.528", "H -1.858 1.694 1.604", "H 0.299 2.342 1.800", "H -0.410 2.592 3.148"], "the products' complex": ["Ge -0.464 -1.218 -2.806", "Si 0.469 -1.881 -0.690", "Ge 2.071 -0.431 0.364", "H 1.135 1.627 -2.087", "F 1.816 -2.682 -1.572", "N -1.312 1.598 0.007", "O -0.557 -0.591 2.932", "O -0.844 2.131 2.761", "O -0.891 -1.086 0.294", "H -1.117 -2.409 -3.560", "H 0.607 -0.663 -3.781", "H -1.565 -0.129 -2.708", "H 0.110 -3.212 -0.121", "H 3.268 -0.108 -0.564", "H 1.502 0.930 0.832", "H 2.690 -1.079 1.632", "H -1.150 1.969 0.970", "H -1.192 0.544 0.045", "H -2.256 1.838 -0.309", "H -0.627 1.997 -0.643", "H -0.663 -0.823 1.969", "H 0.344 -0.867 3.155", "H -0.679 1.164 2.908", "H 0.007 2.561 2.935", "H 1.034 2.377 -2.173", "H -1.735 -1.557 0.210"]}, "run_times": ["search by a learned potential (OrbMol-v2) plus a model of solvation, 3 runs (26 atoms): 560 to 668 s each on 32 vCPUs (AMD EPYC, Intel Xeon).", "convergence of saddles, with the descents to their ends, by B3LYP-D4 in C-PCM water, in PySCF, 13 runs (26 atoms): 141 to 1,671 s each on 8 vCPUs (AMD EPYC, Intel Xeon).", "relaxation of the lowest candidates by B3LYP-D4 in C-PCM water, in PySCF, 5 runs (26 atoms): 475 to 680 s each on 8 vCPUs (AMD EPYC, Intel Xeon).", "vibrations by B3LYP-D4 in C-PCM water, in PySCF, 6 runs (26 atoms): 690 to 1,146 s each on 16 vCPUs (AMD EPYC).", "def2-TZVPD single points in PySCF, in four functionals in SMD water, and in ωB97M-V also in C-PCM and a vacuum, 12 runs (2 to 26 atoms): 5 to 1,015 s each on 4 vCPUs (AMD EPYC, Intel Xeon).", "search by a learned potential (OrbMol-v2) plus a model of solvation, 3 runs (11 to 15 atoms): 15 to 397 s each on 16 vCPUs (AMD EPYC, Intel Xeon).", "relaxation of the lowest candidates by B3LYP-D4 in C-PCM water, in PySCF, 5 runs (2 to 15 atoms): 12 to 152 s each on 4 vCPUs (AMD EPYC).", "vibrations by B3LYP-D4 in C-PCM water, in PySCF, 5 runs (2 to 15 atoms): 4 to 250 s each on 4 vCPUs (AMD EPYC).", "search by a learned potential (OrbMol-v2) plus a model of solvation, 2 runs (2 atoms): 11 to 13 s each on 4 vCPUs (AMD EPYC)."]}